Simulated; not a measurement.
{"series": "Pt on Si's site in 4H-SiC, at each charge, as a scatterer of heat", "what_changes": "the charge", "about": "These values are gathered from the members' own records, and the series may have further members that aren't given here. A pair of members is compared in the methods that have both. The methods disagree on it if two put it in opposite orders, each by more than any stated margin, and it's otherwise too close to tell if one is within that margin. Signs are counted likewise. A percentage is null where the mean size is within the margin. Agreement between methods doesn't show that they're right.", "quantities": [{"quantity": "the thermal resistivity that 1e20 defects per cm³ add at 300 K, in m K/kW", "methods_and_checks": ["Each value is from VASP's force constants in that method, our T-matrix for one defect, and phono3py's Boltzmann equation, with our own sum over the three lowest branches. HSE06 and PBEsol take part of their force constants from r²SCAN, so the three aren't independent. Scattering by free carriers is left out, and for dopants that give them the measured added resistivity is typically four times r²SCAN's. For other impurities r²SCAN's is typically off by a factor of 1.6, either way. Both missed our pass mark of 1.5. Defects nearly always lower the conductivity, so the tally of signs says little here."], "members": [{"member": "a charge of +2", "note": "It's at 2b (0.3333, 0.6667, 0.25).", "r²SCAN": 5.48, "HSE06": 5.4, "PBEsol": 5.81}, {"member": "a charge of −1", "note": "It's at 2b (0.3333, 0.6667, 0.25).", "r²SCAN": 5.39, "HSE06": 5.32, "PBEsol": 5.78}], "agreement": {"all methods": {"on_each_member's_sign": {"agree": 2, "disagree": 0}, "on_each_pair's_order": {"agree": 1, "disagree": 0}}, "HSE06 against r²SCAN": {"on_each_member's_sign": {"agree": 2, "disagree": 0}, "on_each_pair's_order": {"agree": 1, "disagree": 0}, "mean_difference": -0.075, "mean_absolute_difference_as_percent_of_the_mean_size": 1.4, "mean_absolute_difference_in_changes_between_members_as_percent_of_their_mean_size": 11.1}, "PBEsol against r²SCAN": {"on_each_member's_sign": {"agree": 2, "disagree": 0}, "on_each_pair's_order": {"agree": 1, "disagree": 0}, "mean_difference": 0.36, "mean_absolute_difference_as_percent_of_the_mean_size": 6.6, "mean_absolute_difference_in_changes_between_members_as_percent_of_their_mean_size": 66.7}}}, {"quantity": "the fall in the conductivity, as a mean over directions, at 300 K with 1e20 defects per cm³, in per cent", "methods_and_checks": ["Each value is from VASP's force constants in that method, our T-matrix for one defect, and phono3py's Boltzmann equation, with our own sum over the three lowest branches. HSE06 and PBEsol take part of their force constants from r²SCAN, so the three aren't independent. Scattering by free carriers is left out, and for dopants that give them the measured added resistivity is typically four times r²SCAN's. For other impurities r²SCAN's is typically off by a factor of 1.6, either way. Both missed our pass mark of 1.5. Defects nearly always lower the conductivity, so the tally of signs says little here."], "members": [{"member": "a charge of +2", "note": "It's at 2b (0.3333, 0.6667, 0.25).", "r²SCAN": 69.3, "HSE06": 71.0, "PBEsol": 70.7}, {"member": "a charge of −1", "note": "It's at 2b (0.3333, 0.6667, 0.25).", "r²SCAN": 69.0, "HSE06": 70.7, "PBEsol": 70.6}], "agreement": {"margin": 1.0, "all methods": {"on_each_member's_sign": {"agree": 2, "disagree": 0}, "on_each_pair's_order": {"agree": 0, "disagree": 0, "too_close_to_tell": 1}}, "HSE06 against r²SCAN": {"on_each_member's_sign": {"agree": 2, "disagree": 0}, "on_each_pair's_order": {"agree": 0, "disagree": 0, "too_close_to_tell": 1}, "mean_difference": 1.7, "mean_absolute_difference_as_percent_of_the_mean_size": 2.5, "mean_absolute_difference_in_changes_between_members_as_percent_of_their_mean_size": null}, "PBEsol against r²SCAN": {"on_each_member's_sign": {"agree": 2, "disagree": 0}, "on_each_pair's_order": {"agree": 0, "disagree": 0, "too_close_to_tell": 1}, "mean_difference": 1.5, "mean_absolute_difference_as_percent_of_the_mean_size": 2.2, "mean_absolute_difference_in_changes_between_members_as_percent_of_their_mean_size": null}}}, {"quantity": "the guest's mean stiffness against being moved alone, as a change in per cent from that of the atom that it replaces", "methods_and_checks": ["Each value is from VASP's force constants in that method, our T-matrix for one defect, and phono3py's Boltzmann equation, with our own sum over the three lowest branches. HSE06 and PBEsol take part of their force constants from r²SCAN, so the three aren't independent. Scattering by free carriers is left out, and for dopants that give them the measured added resistivity is typically four times r²SCAN's. For other impurities r²SCAN's is typically off by a factor of 1.6, either way. Both missed our pass mark of 1.5."], "members": [{"member": "a charge of +2", "note": "It's at 2b (0.3333, 0.6667, 0.25).", "r²SCAN": -26.0, "HSE06": -24.0, "PBEsol": -22.0}, {"member": "a charge of −1", "note": "It's at 2b (0.3333, 0.6667, 0.25).", "r²SCAN": -43.0, "HSE06": -40.0, "PBEsol": -40.0}], "agreement": {"margin": 2.0, "all methods": {"on_each_member's_sign": {"agree": 2, "disagree": 0}, "on_each_pair's_order": {"agree": 1, "disagree": 0}}, "HSE06 against r²SCAN": {"on_each_member's_sign": {"agree": 2, "disagree": 0}, "on_each_pair's_order": {"agree": 1, "disagree": 0}, "mean_difference": 2.5, "mean_absolute_difference_as_percent_of_the_mean_size": 7.2, "mean_absolute_difference_in_changes_between_members_as_percent_of_their_mean_size": 5.9}, "PBEsol against r²SCAN": {"on_each_member's_sign": {"agree": 2, "disagree": 0}, "on_each_pair's_order": {"agree": 1, "disagree": 0}, "mean_difference": 3.5, "mean_absolute_difference_as_percent_of_the_mean_size": 10.1, "mean_absolute_difference_in_changes_between_members_as_percent_of_their_mean_size": 5.9}}}]}